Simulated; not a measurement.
{"formula": "RbBBr3", "space_group": "Pnnm", "property": "Bader charges", "method": {"name": "r²SCAN+rVV10, with Bader's analysis of the density", "program": "our DFT code", "known_error": "In our tests on over 100 crystals, our DFT code's and VASP's mean charges of an element differed by 0.01 e in the median, and by about 0.3 e at most, in perchlorates, where our DFT code's match a calculation with all the electrons."}, "notes": ["A Bader charge is not an oxidation state: in a salt it's usually smaller, and in an alloy it also counts how the atoms share the space.", "Our own script averages the atoms' charges, and gives any maximum of the density on a bond between two like atoms of a non-metal or metalloid to those atoms.", "The remaining notes are on the crystal's structure and ground state.", "The gap of a halide in r²SCAN+rVV10 is typically 25 to 35% too narrow, by our tests."], "structure": {"cell": {"a": 7.623, "b": 10.371, "c": 7.153}, "sites": [["Rb", "4g", 0.0153, 0.248, 0], ["B", "4g", 0.4081, 0.5461, 0], ["Br", "4g", 0.4683, 0.7398, 0], ["Br", "8h", 0.2449, 0.0101, 0.268]], "relaxed_in": "r²SCAN+rVV10", "starting_structure": "a calculated one from the Alexandria database"}, "values": {"mean_charges_e": {"Rb": 0.86, "B": 1.05, "Br": -0.64}, "mean_basin_volumes_Å3": {"Rb": 28.2, "B": 5.7, "Br": 35.8}}, "ground_state": {"method": "r²SCAN+rVV10", "program": "our DFT code", "energy_above_hull_meV_per_atom": 6, "magnetic_order": "none"}, "notes_on_the_results": {"notes": ["The remaining notes are on the crystal's structure and ground state.", "The crystal's relaxation began in space group P2_1/c with 20 atoms in the primitive cell, and ended within 0.03 Å of the higher symmetry of space group Pnnm."]}, "run_times": {"this_property": ["Our DFT code, r²SCAN+rVV10 single point with Bader charges (20 atoms, 72 k-points): 12 s on 16 vCPUs (AMD EPYC)."]}}